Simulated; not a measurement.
{"formula": "PbZrO3", "space_group": "Amm2", "property": "dielectric response", "method": {"name": "r²SCAN perturbation theory, at 0 K", "program": "dft"}, "notes": ["r²SCAN can greatly overstate the polar distortion of a salt of Pb or Bi, and the frequencies and the static permittivity may then be well off.", "The indices and the reflectance, at normal incidence, hold well below the gap and above the vibrations, and the polarisability is by Clausius and Mossotti's relation. A single permittivity is a mean over directions, and the single index and the reflectance follow from the mean electronic permittivity. The principal indices are listed lowest first, and the birefringence is their spread.", "Tensors have x along a and y in the plane of a and b, and a Born tensor is that of the atom at its site's listed position, with a row for each direction of the field. An element's sites are numbered in the structure's order.", "The listed frequencies are harmonic, at Γ and transverse, with each degenerate set given once, and a negative one is imaginary. Stability away from Γ wasn't calculated.", "The remaining notes are on the crystal's structure and ground state.", "A real form can lie above another if it is made at high pressure or temperature. DFT can also misrank two forms, as r²SCAN puts rutile above anatase, and hcp Co above bcc.", "The gap in r²SCAN is typically 20 to 30% too narrow, by our tests.", "With spin–orbit coupling a gap in r²SCAN is usually too narrow, so it needn't be nearer the real one than the gap without."], "caution": "Some of these results are doubtful; see the notes after them.", "values": {"static_permittivity": null, "electronic_permittivity": 5.49, "ionic_permittivity": null, "refractive_index": 2.34, "principal_refractive_indices": [2.293, 2.355, 2.377], "birefringence": 0.084, "reflectance_below_the_gap": 0.161, "electronic_polarisability_Å3_per_formula_unit": 10.5, "static_permittivity_tensor": null, "electronic_permittivity_tensor": [[5.65, 0, 0], [0, 5.54, 0], [0, 0, 5.26]], "born_charges_e": [{"site": "Pb", "mean": 3.41, "tensor": [[3.91, 0, 0], [0, 3.19, 0], [0, 0, 3.11]]}, {"site": "Zr", "mean": 5.67, "tensor": [[5.53, 0, 0], [0, 6.0, 0], [0, 0, 5.49]]}, {"site": "O1", "mean": -3.0, "tensor": [[-4.44, 0, 0], [0, -1.95, 0], [0, 0, -2.62]]}, {"site": "O2", "mean": -3.04, "tensor": [[-2.5, 0, 0], [0, -3.62, 1.19], [0, 1.2, -2.99]]}], "infrared_active_frequencies_cm-1": [-79, 76, 145, 193, 205, 219, 260, 310, 496, 537, 556], "permittivity_that_each_adds": null, "other_optical_frequencies_cm-1": [209], "highest_polar_longitudinal_frequency_cm-1": 679}, "measured": ["Measured on PbZrO3 (Pbam): electronic permittivity 4.8.", "Measured on PbZrO3 (Pbam): refractive index 2.16 (at 589 nm, least principal value).", "Measured on PbZrO3 (Pbam): refractive index 2.18 (at 589 nm, middle principal value)."], "structure": {"cell": {"a": 4.134, "b": 5.894, "c": 6.024}, "sites": [["Pb", "2a", 0, 0, 0], ["Zr", "2b", 0.5, 0, 0.4408], ["O", "2a", 0, 0, 0.3889], ["O", "4e", 0.5, 0.2342, 0.1517]], "relaxed_in": "r²SCAN", "starting_structure": "a calculated one from the Materials Project"}, "ground_state": {"method": "r²SCAN", "program": "dft", "energy_above_hull_meV_per_atom": 41, "magnetic_order": "none"}, "notes_on_the_results": {"notes": ["The static permittivity is too unsure to count as a result. A vibration at Γ is imaginary, at 79i cm⁻¹, so in r²SCAN the crystal would distort, unless zero-point motion or heat holds it. The ions' response holds only at a minimum. Moving the atoms along the vibration at 79i cm⁻¹ would lower the space group to Cm. From the electrons and the real vibrations alone, the static permittivity would be 21.7 along a, 72.2 along b and 21.0 along c, with a mean of 38.3.", "The lowest optical vibration's kinetic energy is 53% O, 34% Pb and 13% Zr, and the highest one's 97% O.", "By site, the lowest vibration's kinetic energy is 46% O2, 34% Pb and 13% Zr.", "The remaining notes are on the crystal's structure and ground state.", "Another structure of this formula, a measured one (COD 2003071) in space group Pbam, lies 7 meV per atom below the crystal."], "on_the_method": {"known_error": "In our tests of r²SCAN on salts of Pb or Bi, without spin–orbit coupling, no electronic permittivity under 10 was compared with a measurement."}}, "run_times": {"this_property": ["r²SCAN DFPT Γ-point phonons, permittivity and Born charges with their ground state (5 atoms, 128 k-points, 128-point k-mesh for the field's response in a reduced basis): 2.6 min on 4 vCPUs (Intel Xeon)."]}}